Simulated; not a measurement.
{"formula": "Hf3TiN2", "space_group": "Amm2", "property": "surface energy and work function", "of": {"face": "(0 1 0)", "termination": "Hf, with HfTiN2 at 1.56 Å beneath it as cut"}, "method": {"name": "r²SCAN on a slab", "program": "dft", "known_error": "In our r²SCAN tests, work functions were 0.2 eV too low on average and up to 0.7 (37 faces of 16 crystals), and five elements' mean surface energies within 21% of measurement; compounds' are untested."}, "notes": ["The surface stress is rough: in our test on one face of a metal, it went from 0.8 to 1.9 N/m with the mesh and the thickness.", "The cut breaks 25.8 Hf–Hf (3.10 to 3.69 Å), 17.2 Hf–Ti (3.09 Å) and 8.6 Hf–N (2.21 Å) bonds per nm², for the two new faces together.", "The slab is bare and stoichiometric. A learned potential (PET-OMat) chose its cut and starting positions, from which r²SCAN relaxed it. A reconstruction may have been missed, and no other thickness was tried.", "The values leave out spin–orbit coupling."], "values": {"surface_energy_J_per_m2": 2.51, "work_function_eV": 3.61, "tensile_surface_stress_averaged_over_directions_N_per_m": 2.2, "outer_atoms_move_out_from_slab_middle_A": {"Hf": -0.17}}, "structure": {"cell": {"a": 3.198, "b": 7.536, "c": 7.269}, "sites": [["Hf", "2a", 0, 0, 0], ["Hf", "4e", 0.5, 0.2068, 0.298], ["Ti", "2a", 0, 0, 0.5968], ["N", "2a", 0, 0, 0.3058], ["N", "2b", 0.5, 0, 0.7848]], "relaxed_in": "r²SCAN", "starting_structure": "a calculated one from the Open Quantum Materials Database", "slab": {"atoms": 24, "thickness_A": 15.1, "surface_cell": {"a": 3.2, "b": 7.27, "gamma": 90.0}}}, "ground_state": {"method": "r²SCAN", "program": "dft", "energy_above_hull_meV_per_atom": 35, "magnetic_order": "none"}, "run_times": {"this_property": ["The learned potential PET-OMat, first guess at the structure, which DFT may not use (6 atoms): 8 s on 4 vCPUs (AMD EPYC).", "The learned potential PET-OMat, screening and relaxations of candidate slabs, 3 runs (at most 112 atoms): from 33 s (1 face) to 3.2 min (13 faces) on 16 vCPUs, summing to 4.6 min.", "r²SCAN relaxation in a fixed cell (24 atoms, 60 k-points, cell with vacuum, 5 steps): 44 s on 16 vCPUs (AMD EPYC).", "r²SCAN single point, 3 runs: from 93 s to 2.0 min (both of those: 6 atoms, 2,448 k-points) on 4 vCPUs, summing to 5.5 min.", "r²SCAN relaxation in a fixed cell, 4 runs (cell with vacuum): from 38 s (24 atoms, 60 k-points, 6 steps) to 2.6 min (36 atoms, 48 k-points, 8 steps) on 16 vCPUs (AMD EPYC), summing to 5.5 min.", "r²SCAN single point, 7 runs: from 23 s (6 atoms, 2,431 k-points) to 1.8 min (36 atoms, 99 k-points, cell with vacuum) on 16 vCPUs (AMD EPYC), summing to 6.5 min.", "Together these used 5.0 vCPU-hours.", "These runs were for 5 cuts of its faces together."]}}